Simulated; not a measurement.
{"formula": "Mn3Rh4Sb", "space_group": "I4/mmm", "property": "magnetic moments under pressure", "method": {"name": "r²SCAN, from cells of slightly less and more volume with the shape and atoms relaxed, at 0 K", "program": "dft", "known_error": "In our tests of r²SCAN on three strongly magnetic metals, the net moment's fall with pressure was within 12% of the measured one in two of them, but three times too small in YFe₂, and in 29 crystals whose d ln m/d ln V was 1 or more, another meta-GGA found no magnetic order in half, and typically differed by a factor of two in the rest."}, "notes": ["r²SCAN can give V, Cr or Mn moments that are too large, or that the real metal lacks, and may then make it far too soft. In one test, on ten metals in which a third or more of the atoms were of those elements and had at least 1 μB, three bulk moduli were 24 to 43% below the measured ones, and the rest within 18%.", "The values leave out spin–orbit coupling.", "The remaining notes are on the crystal's structure and ground state.", "r²SCAN can give a metal moments that are too large, or that the real one lacks, and can choose the wrong order.", "r²SCAN's large moments on Mn made several metals' volumes over 5% too large in our tests."], "values": {"log_moment_slope_with_log_volume": 0.19, "hydrostatic_bulk_modulus_GPa": 184}, "structure": {"cell": {"a": 4.372, "c": 12.288}, "sites": [["Mn", "2a", 0, 0, 0], ["Mn", "4e", 0, 0, 0.2478], ["Rh", "8g", 0, 0.5, 0.1258], ["Sb", "2b", 0, 0, 0.5]], "relaxed_in": "r²SCAN", "starting_structure": "a guess, made by putting other elements into another crystal's structure, and relaxing or resizing it with learned potentials"}, "ground_state": {"method": "r²SCAN", "program": "dft", "energy_above_hull_meV_per_atom": 0, "magnetic_order": "ferromagnetic"}, "notes_on_the_results": {"notes": ["With 2% less and more volume (steps of 0.02 in ln V), and the shape and atoms relaxed, in the same magnetic order, the pressure changes by +3.89 and −3.49 GPa, which is a bulk modulus of 184 GPa. Each 1% of volume changes a by 0.33% and c by 0.33%.", "The integral of the spin density's size, which is 1.85 μB per atom, changes by −0.36% when squeezed and by +0.40% when stretched, so d ln m/d ln V is 0.19. The net moment changes by −0.026 and +0.036 μB per formula unit."]}, "run_times": {"this_property": ["r²SCAN relaxation in a fixed cell, 7 runs (8 atoms, 800 k-points, spin-polarised): from 14 s (2 steps) to 22 s (3 steps) on 16 vCPUs, summing to 2.0 min."]}}